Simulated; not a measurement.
{"formula": "CsGeF5", "space_group": "Imma", "property": "electric field gradients and quadrupole couplings", "method": {"name": "r²SCAN", "program": "dft", "known_error": "In our tests on 74 crystals, 83 quadrupole couplings of various elements lay typically 10% from the measured ones, and within 25% four times in five, though small ones can be far off."}, "notes": ["The gradients are for atoms at rest. Vzz is the tensor's principal value of largest size. A coupling is the size of eQVzz/h, for the isotope's tabulated quadrupole moment Q (Stone, IAEA, INDC(NDS)-0833, 2021). A site's number counts its element's sites in the structure's order.", "The remaining notes are on the crystal's structure and ground state.", "The gap of a halide in r²SCAN is typically 25 to 35% too narrow, by our tests."], "caution": "The crystal's structure or ground state is in some doubt; see the notes after the results.", "values": {"sites": {"Cs": {"Vzz_1e21_V_per_m2": 2.58, "asymmetry": 0.3, "Vzz_axis": "along a", "isotope": "133Cs", "quadrupole_coupling_size_MHz": 0.214, "highest_NQR_line_MHz": 0.045}, "Ge": {"Vzz_1e21_V_per_m2": 16.6, "asymmetry": 0.02, "isotope": "73Ge", "quadrupole_coupling_size_MHz": 78.6, "highest_NQR_line_MHz": 13.1}, "F1": {"Vzz_1e21_V_per_m2": 17.3, "asymmetry": 0.11}, "F2": {"Vzz_1e21_V_per_m2": 15.4, "asymmetry": 0.17}, "F3": {"Vzz_1e21_V_per_m2": 15.6, "asymmetry": 0.16}}}, "structure": {"cell": {"a": 7.585, "b": 8.263, "c": 8.155}, "sites": [["Cs", "4e", 0, 0.25, 0.7225], ["Ge", "4c", 0.25, 0.25, 0.25], ["F", "4e", 0, 0.25, 0.2961], ["F", "8g", 0.25, 0.0365, 0.25], ["F", "8i", 0.2108, 0.25, 0.0371]], "relaxed_in": "r²SCAN", "starting_structure": "a calculated one from the Alexandria database"}, "ground_state": {"method": "r²SCAN", "program": "dft", "energy_above_hull_meV_per_atom": 28, "magnetic_order": "none"}, "notes_on_the_results": {"notes": ["The remaining notes are on the crystal's structure and ground state.", "The crystal lies 28 meV per atom above another structure of this formula, one built by analogy with a form of RbCrF₅, in space group Pmc2_1."]}, "run_times": {"this_property": ["r²SCAN single point with electric field gradients (14 atoms, 192 k-points): 19 s on 4 vCPUs (Intel Xeon)."]}}